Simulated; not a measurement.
{"property": "segregation of a dopant, solute or vacancy to a planar fault", "host": "Al", "host_structure": "fcc", "fault": "coherent twin boundary on (1 1 1)", "guest": "Sn on a site of Al", "series": ["Guests on sites of Al at the coherent twin boundary on (1 1 1) in fcc Al"], "definition": "A segregation energy is that of the cell with the guest at a site, less that with it at the reference, 9.2 Å from the fault's middle. A negative one means that the fault binds the guest.", "method": "r²SCAN in VASP 6.6.1, with plane waves and PAW, in a fixed periodic cell of 192 sites, in which the faults lie 18 Å apart and the guest 9.8 Å from its images. The learned potential PET-MAD, which knows no charge, relaxed 15 starts, with the guest or its neighbours pushed off each site. r²SCAN relaxed every atom, from each ideal site, with no shake to break a start's symmetry. It took the PAW files Al and Sn_d, and our own optimiser moved the atoms. Any Bader charges are critic2's, on VASP's grid, and any moments are within the PAW spheres. The plane waves had a cutoff of 350 eV, with Gaussian smearing of 0.2 eV, and energies are taken to zero width. It was relaxed on 4×4×1 k-points, and its energy is on 10×10×2. Each final structure was run with and without spin, on the coarser mesh, and the lower state kept. PBEsol and RPBE repeated the main sites as single points on r²SCAN's structures, at 350 and 350 eV. The structures were scaled by 1.007 for PBEsol and 1.018 for RPBE, which brings the pure host to that functional's own volume. There is no spin–orbit coupling, and no vibration or temperature. Neighbours are listed out to 3.44 Å, or to 1.22 times the nearest one's distance if that is more. The clean fault's and the perfect crystal's values are from smaller cells, with their own meshes and cutoffs.", "known_errors": "No segregation energy has been checked directly. The changes that they imply in an intrinsic fault's energy missed their check against four measured alloys of Cu and Ag, with 5 to 10% of solute: all fell, as measured, but the median error was 75% (8 mJ/m²), and the three of Cu fell too far. Wider or longer cells, or denser k-meshes, moved the energies of ten substitutional solutes in nonmagnetic elemental metals by 0.005 eV (5%) on average, and at most by 0.02. Larger cells weren't tried in compounds. A search with three times the starts and no symmetry changed one of 13 cases drawn at random, none of them an interstitial, by over 0.01 eV. That was Ni in TiN, by 0.06, which can leave its site in several directions. A metal's expansion is an estimate, corrected by the finer mesh's stress and a guessed stiffness, and can differ by 0.05 Å from its relaxed structure's. Any checks and tests that are quoted were made in another program, our DFT code, on like cells. On six nonmagnetic solutes in metals, the two programs' segregation energies differed on average by 0.005 eV (6%) in r²SCAN, and 0.006 (9%) in PBEsol and RPBE.", "segregation_energy_on_the_site_nearest_the_fault's_middle_eV": {"r2SCAN": -0.082, "PBEsol": -0.079, "RPBE": -0.08}, "agreement": "The methods agree on the sign. They span 0.003, or 4% of their mean size.", "sites": [{"height_ang": 0.0, "segregation_energy_eV": {"r2SCAN": -0.082, "PBEsol": -0.079, "RPBE": -0.08}, "r2SCAN": {"without_the_guest": {"stacking": "hexagonal", "neighbours_ang": "6 Al at 2.821, 6 Al at 2.838"}, "neighbours_ang": "6 Al at 2.893, 6 Al at 2.930", "move_off_the_site_ang": 0.0, "bader_charge_e": -1.2, "segregation_on_the_coarser_mesh_eV": -0.09}}, {"height_ang": -2.32, "segregation_energy_eV": {"r2SCAN": -0.003, "PBEsol": -0.012, "RPBE": -0.015}, "r2SCAN": {"without_the_guest": {"stacking": "cubic", "neighbours_ang": "9 Al at 2.820, 3 Al at 2.838"}, "neighbours_ang": "6 Al at 2.894, 3 Al at 2.904, 3 Al at 2.937", "move_off_the_site_ang": 0.02, "bader_charge_e": -1.2, "segregation_on_the_coarser_mesh_eV": -0.011}}, {"height_ang": -4.62, "segregation_energy_eV": {"r2SCAN": -0.009}, "r2SCAN": {"without_the_guest": {"stacking": "cubic", "neighbours_ang": "9 Al at 2.820, 3 Al at 2.824"}, "neighbours_ang": "6 Al at 2.893, 3 Al at 2.913, 3 Al at 2.920", "move_off_the_site_ang": 0.0, "bader_charge_e": -1.2, "segregation_on_the_coarser_mesh_eV": -0.013}}, {"height_ang": -6.93, "segregation_energy_eV": {"r2SCAN": -0.009}, "r2SCAN": {"without_the_guest": {"stacking": "cubic", "neighbours_ang": "12 Al at 2.822"}, "neighbours_ang": "6 Al at 2.894, 6 Al at 2.916", "move_off_the_site_ang": 0.0, "bader_charge_e": -1.2, "segregation_on_the_coarser_mesh_eV": -0.019}}, {"height_ang": -9.24, "role": "the reference", "stands_at_eV": 0.0, "r2SCAN": {"without_the_guest": {"stacking": "cubic", "neighbours_ang": "12 Al at 2.821"}, "neighbours_ang": "6 Al at 2.894, 6 Al at 2.916", "move_off_the_site_ang": 0.0, "bader_charge_e": -1.2}}], "change_in_the_fault's_energy_for_each_percent_of_those_sites_mJ_per_m2": {"about": "It's an estimate for dilute guests spread at random, with no segregation. One part sums the energies on the 5 atomic planes of Al nearest the fault, and is uncertain by about 1.0, from the reference alone. The other is from the clean fault's energies in our DFT code under biaxial strains of ±2%, as each per cent changes the lattice by +0.227%, taken as alike along all axes.", "r2SCAN": -2.3, "its_parts": {"from_the_sites": -2.5, "from_the_lattice": 0.2}}, "relaxation_volume_at_the_reference_from_the_cell's_pressure_r2SCAN_ang3": 10.8, "clean_fault_r2SCAN": {"energy_mJ_per_m2": 64.7, "expansion_along_the_normal_ang": 0.02, "volume_for_each_site_ang3": 15.91}, "perfect_crystal_r2SCAN": {"space_group": "Fm-3m (225)", "unstrained_cell_to_which_the_indices_refer": {"a_ang": 3.989, "b_ang": 3.989, "c_ang": 3.989, "alpha": 90.0, "beta": 90.0, "gamma": 90.0}, "bulk_modulus_at_fixed_shape_and_sites_GPa": 93}, "structures_r2SCAN": {"about": "The atoms are those nearest the guest, in Å from it, with z along the fault's normal.", "cell_ang": [[8.462, -4.885, 0.0], [0.0, 9.771, 0.0], [0.0, 0.0, 36.941]], "at_a_height_of_0.0_ang": ["Sn 0.000 0.000 0.000", "Al 1.455 2.501 0.000", "Al 2.893 0.010 0.000", "Al -1.438 -2.511 0.000", "Al 1.438 -2.511 0.000", "Al -2.893 0.010 0.000", "Al -1.455 2.501 0.000", "Al -1.450 0.837 -2.405", "Al -1.450 0.837 2.405", "Al 0.000 -1.674 -2.405", "Al 0.000 -1.674 2.405", "Al 1.450 0.837 -2.405", "Al 1.450 0.837 2.405", "Al -2.808 -1.621 -2.333", "Al -2.808 -1.621 2.333", "Al 2.808 -1.621 -2.333", "Al 2.808 -1.621 2.333", "Al 0.000 3.243 -2.333", "Al 0.000 3.243 2.333", "Al -4.225 -2.439 0.000", "Al 0.000 4.879 0.000", "Al 4.225 -2.439 0.000", "Al -2.837 3.264 -2.344", "Al -2.837 3.264 2.344", "Al 1.408 -4.089 -2.344", "Al 1.408 -4.089 2.344", "Al -1.412 -0.815 -4.664", "Al -1.412 -0.815 4.664", "Al 0.000 1.630 -4.664", "Al 0.000 1.630 4.664"], "at_the_reference": ["Sn 0.000 0.000 0.000", "Al 1.447 2.506 0.000", "Al 2.894 0.000 0.000", "Al -1.447 -2.506 0.000", "Al 1.447 -2.506 0.000", "Al -2.894 0.000 0.000", "Al -1.447 2.506 0.000", "Al 1.450 0.837 -2.387", "Al -1.450 -0.837 2.387", "Al 1.450 -0.837 2.387", "Al 0.000 -1.675 -2.387", "Al 0.000 1.675 2.387", "Al -1.450 0.837 -2.387", "Al 2.810 1.622 2.315", "Al -2.810 -1.622 -2.315", "Al 0.000 -3.244 2.315", "Al 2.810 -1.622 -2.315", "Al -2.810 1.622 2.315", "Al 0.000 3.244 -2.315", "Al 0.000 -4.885 0.000", "Al -4.231 2.443 0.000", "Al 2.835 -3.264 2.324", "Al 1.409 -4.087 -2.324", "Al -1.409 4.087 2.324", "Al -2.835 3.264 -2.324", "Al 1.412 0.815 4.651", "Al -1.412 -0.815 -4.651", "Al 0.000 -1.630 4.651", "Al 1.412 -0.815 -4.651", "Al -1.412 0.815 4.651"]}, "run_times": ["r²SCAN relaxation of the perfect crystal, in VASP (1 atoms): 258 s on 16 vCPUs (AMD EPYC).", "r²SCAN relaxation of a fault, with single points of it and of the perfect crystal, in VASP (16 atoms): 1,008 s on 32 vCPUs (AMD EPYC).", "a search of a guest's sites and forms on the learned potential PET-MAD (192 atoms): 53 s on 16 vCPUs (Intel Xeon).", "r²SCAN runs of the wide cell without a guest, in VASP, 2 runs (192 atoms): 2,014 to 6,340 s each on 32 vCPUs (AMD EPYC).", "r²SCAN relaxation and single point of a guest at one site, in VASP, 5 runs (192 atoms): 3,409 to 25,816 s each on 32 vCPUs (AMD EPYC, Intel Xeon).", "PBEsol search for the perfect crystal's volume, in VASP (1 atoms): 50 s on 16 vCPUs (AMD EPYC).", "PBEsol single points on r²SCAN's structures, in VASP, 3 runs (192 atoms): 2,799 to 3,962 s each on 32 vCPUs (AMD EPYC).", "RPBE search for the perfect crystal's volume, in VASP (1 atoms): 55 s on 16 vCPUs (AMD EPYC).", "RPBE single points on r²SCAN's structures, in VASP, 3 runs (192 atoms): 4,804 to 9,937 s each on 32 vCPUs (AMD EPYC)."]}